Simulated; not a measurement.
{"formula": "Ir3Bi2S2", "space_group": "C2/m", "property": "optical response and colour of a metal", "method": {"name": "r²SCAN", "program": "dft", "known_error": "In our tests on 21 metals, its reflectance near 633 nm missed the measured one by 4 percentage points in the median, but by 19 to 28 in copper, TiN and AuAl₂, and in an earlier test by 38 in VN."}, "notes": ["The spectrum is that of independent particles, without local fields or spin–orbit coupling. The free electrons' damping isn't calculated, but taken as 0.1 eV. The transitions between bands are smeared by 0.1 eV, and their lifetimes, which would smooth peaks and dips, are left out.", "A reflectance is a flat surface's at normal incidence, and the colour is that of its mirror reflection in daylight. They and ε are means over polarisations. The film is free-standing and has that mean ε, and the sunlight is AM1.5G. The sphere is far smaller than the wavelength, and a value for a range is a mean over photon energy.", "Local fields would change ε most for light polarised perpendicular to its layers.", "The lowest plasmon is taken as the first energy at which ε₁ rises through zero with an ε₂ under 2, or under 5 if that zero is sharp. The strongest peak of energy loss can lie far higher. Over 8 eV ε₁ often grazes zero, so the plasmon can be many eV wide, and another zero could have counted. Its energy hasn't been tested against measurement."], "values": {"unscreened_plasma_energy_of_free_electrons_eV": 2.65, "least_unscreened_plasma_energy_over_polarisations_eV": 2.36, "polarisation_of_plasmon_and_onset": "in the direction in which the crystal conducts best", "lowest_plasmon_eV": 20.31, "interband_onset_eV": null, "reflectance_percent": {"450 nm": 46, "550 nm": 45, "633 nm": 44, "650 nm": 43}, "permittivity_at_633_nm": {"ε1": 9.3, "ε2": 16}, "interband_ε2": {"0.5 eV": 27, "0.75 eV": 18, "1 eV": 21, "1.25 eV": 23, "1.5 eV": 16, "2 eV": 16, "3 eV": 16, "5 eV": 8.5}, "colour_CIELAB": {"L*": 73, "a*": -1, "b*": -1, "C*": 2}, "sunlight_absorbed_by_an_opaque_piece_percent": 53, "daylight_through_a_10_nm_film_percent": 27, "width_of_hyperbolic_range_eV": 0.0, "absorption_of_a_small_sphere_in_water_um2_per_um3": {"400 to 700 nm": 11, "700 to 1350 nm": 5.4}, "mean_interband_ε2_from_800_to_2500_nm": 20}, "structure": {"cell": {"a": 11.371, "b": 8.464, "c": 8.171, "beta": 131.71}, "sites": [["Ir", "4e", 0.25, 0.25, 0], ["Ir", "4g", 0, 0.2469, 0], ["Ir", "4i", 0.2222, 0, 0.2019], ["Bi", "4i", 0.0051, 0, 0.7482], ["Bi", "4i", 0.5085, 0, 0.7678], ["S", "8j", 0.23, 0.2377, 0.6985]], "relaxed_in": "r²SCAN", "starting_structure": "a guess, made by putting other elements into another crystal's structure, and relaxing or resizing it with learned potentials"}, "ground_state": {"method": "r²SCAN", "program": "dft", "energy_above_hull_meV_per_atom": 126, "magnetic_order": "none"}, "notes_on_the_results": {"notes": ["The free electrons' plasma energy is 2.65 eV (3.1 at 8° from a, 2.5 nearly perpendicular to the ab plane and 2.4 along b). The plasmon is given for light polarised in the direction in which the crystal conducts best. That polarisation's ε₁ first rises through zero at 0.62 eV, but with an ε₂ of 22 that is too damped to count as a plasmon. The lowest zero that is sharp, or has little loss, is the plasmon at 20.31 eV.", "Up to 8 eV, the mean ε₂ of the transitions between bands has a local peak of 23 at 1.2 eV. For light polarised in the direction in which the crystal conducts best, the ε₂ of the transitions between bands is already over 1 at 0.3 eV, the lowest energy that is looked at, so no onset is given. A clear window, in which it stays under 1 just above the plasmon, is looked for only where the plasmon lies under 5 eV.", "At 633 nm, by axis, ε is 8.4 + 16i at 25° from a, 9.2 + 13i at 16° from c and 10 + 18i along b. Depending on the polarisation, the reflectance runs from 36 to 49%, a contrast of 13 points.", "The absorption of a small sphere of it in water has no strong, clear peak between 0.5 and 5 eV, but rises to 49 μm² per μm³ by 5 eV. The sphere's plasmon needs ε₁ near −3.5 and a small ε₂.", "From 3.20 eV to 6.53 eV, ε₁ is negative for one polarisation and positive for another, and that is the widest of several such stretches. But to count as hyperbolic it has to be larger in size than ε₂ in both, and no such range is 0.05 eV wide. Within that stretch it comes nearest at 5.60 eV, where ε is −2.4 + 6.8i at 9° from a and 3.9 + 9.8i nearly perpendicular to the ab plane."]}, "run_times": {"this_property": ["r²SCAN single point with independent-particle optics (14 atoms, 200 k-points, 100-point k-mesh for the optics, 208 bands, k·p interpolation between the k-points): 54 s on 16 vCPUs (Intel Xeon)."]}}